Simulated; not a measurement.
{"property": "core-level binding energies and their shifts (XPS)", "surface": "bare Ru(0001)", "species": "Mo(NtBu)2(NMe2)2 (bis(tert-butylimido)bis(dimethylamido)molybdenum), adsorbed whole. Its Mo is bonded to 1 Ru of the surface; 2 of its N are each bonded to 1 Ru of the surface; 1 of its N is bonded to 2 Ru of the surface; 2 of its H are each bonded to 1 Ru of the surface; 1 of its C is bonded to 1 Ru of the surface.", "structure_from": "r²SCAN+rVV10 in our DFT code relaxed it, after a search with a learned potential. It's the lowest structure found in which the adsorbate stays whole, and its reactions, which may lead lower, weren't searched for. In that functional it lies at -4.48 eV from the clean slab and the free adsorbate.", "series": ["Core levels after adsorption of compounds of Mo on bare Ru(0001), changing the ligands", "Core levels after adsorption of Mo(NtBu)2(NMe2)2 on the close-packed faces of bare metals, changing the metal", "Core levels after adsorption of Mo(NtBu)2(NMe2)2 on the metals, nitrides and oxides that meet in selective deposition, changing the surface", "Core levels after adsorption of Mo(NtBu)2(NMe2)2 on Ru(0001), changing how the surface is ended"], "slab": "The slab was cut from the bulk crystal, with 4 atomic layers. The lowest 2 are held at the bulk's places. Its pattern was then repeated in a wider cell. Here its cell has 100 Ru, Mo, 12 C, 4 N and 30 H in all, on 1.57 nm², which makes 0.63 of the added species per nm².", "definition": "A binding energy is the energy that takes one electron out of that atom's core shell, with the other electrons relaxed and the nuclei held, as in the main line of an X-ray photoelectron spectrum (XPS). It counts from the Fermi level. For a shift from a gas, the clean face's work function is added. A shift is this line less the other, so that a positive one is a higher binding energy. Its initial-state part is the change in the depth of the shell's Kohn–Sham level without a hole, and its final-state part is the rest, which is negative where the hole is better screened. Satellites, multiplets and vibrations are left out.", "method": "Plane-wave PAW DFT in VASP 6.6.1, in r²SCAN, RPBE and PBEsol, all on that one structure, with a cutoff of 450 eV, real-space projectors, Gaussian smearing of 0.15 eV, a shifted 3×3 mesh, and the Coulomb kernel cut off across the vacuum. The PAW files are Ru, Mo_sv, C, N_GW and H. Each energy is the difference of two self-consistent total energies, with and without the hole (ΔSCF). The hole is spherical and has no spin, and the rest of the core is frozen. The runs have no spin. The electron goes to the Fermi level. Our own classical correction, for a charge and its mirror image with the calculated dipole, takes out the repulsion of the hole's periodic images. Charges are Bader's, from critic2, and count the hole's own. They're only a rough guide to a shift, since a hole makes its atom's basin swell, and the border between two atoms of one element moves easily. So a species' gain of Bader electrons overstates what the hole draws from the slab, most of all where its atom is bonded to the surface. A bond here is a distance within about 0.4 Å of the sum of two covalent radii.", "scale": "The calculation gives only differences, so each functional is made to match one measured line of each element, which no shift depends on: Mo 3d5/2 at 227.9 eV from the Fermi level in molybdenum (as given by the X-Ray Data Booklet); N 1s at 405.52 eV in NH3 gas (as given by Jana and Herbert, 2023); C 1s at 290.84 eV in CH4 gas (as given by Wang and Chong, 2025); Ru 3d5/2 at 280 eV from the Fermi level in ruthenium (as given by the X-Ray Data Booklet).", "known_errors": "Our lab check was on faces of metals, clean and with atoms or small molecules. r²SCAN missed 19 measured shifts of the substrate's own top atoms by 0.07 eV on average, or 20% of their mean size (RPBE by 0.06 eV and PBEsol by 0.06 eV), and by 0.1 at most, and had the right sign in 15 of the 15 of 0.2 eV or more. It missed 34 binding energies by 0.20 eV on average, or 0.05% (RPBE by 0.26 eV and PBEsol by 0.27 eV), and by 0.7 at most. In a change of those from one species or surface to another it missed by 0.29 eV, or 23% of the changes' mean size. That met our own marks. It had no case like this one, with such a species on this sort of substrate, so these values' errors may be larger. A transition metal's own line in a compound is less sure: r²SCAN missed 6 measured shifts of Ti, Cr, Fe and Co between gases by 0.45 eV on average, or 18% (HSE06 by 0.30 eV). The scale of Mo is set in a metallic crystal, and carries over to other materials less well. On such scales r²SCAN's binding energies of gases were off from measurements by -0.1 to +0.1 eV for Sn, -1.2 to -0.3 eV for Ti, -1.1 to -0.3 eV for Cr, +0.3 to +0.4 eV for Fe and +0.2 to +0.9 eV for Co (at most 0.3%), and no other element was tested. A distance between such a line and another element's has that error too, and shifts between like compounds should be surer. On the molecules by which we chose the PAW files, r²SCAN's shifts differed on average from those of all-electron PySCF, whose whole core relaxes, by 0.17 eV for Mo (3%; 4 molecules; 0.04 eV in the final-state part alone), 0.04 eV for N (1%; 8 molecules; 0.02 eV in the final-state part alone), 0.05 eV for C (1%; 10 molecules; 0.03 eV in the final-state part alone) and 0.34 eV for Ru (5%; 3 molecules; 0.07 eV in the final-state part alone). In tests on Al, Cu or Ru, a line moved by 0.02 eV on average and 0.07 at most with the holes twice as far apart, at the same coverage (6 holes, in PBEsol); by 0.01 eV on average and 0.02 at most with a finer k-mesh (6 holes, in PBEsol); by 0.04 eV on average and 0.14 at most with a cutoff of 600 eV and exact projectors (6 holes, in r²SCAN). At the top of a tall species the holes' distance moved one by 0.11 eV. No thicker slab of a metal was tested. No shift of a surface species from a free molecule was checked against measurements, and such a one also has the error of the face's vacuum level. The lines are for this coverage, and include the field of the species in the other cells. In three PBEsol tests outside metals, a quarter of the coverage moved a line by 0.14 to 0.37 eV, or 14 to 27% of the species' change to the vacuum level. A line also depends on its structure: bonds 0.02 Å shorter moved one molecule's Hf 4f by 0.22 eV.", "doubts_on_the_structure": ["It counts as whole, but has 2 Mo–N bonds stretched by over 18%, and so has gone part of the way to a reaction."], "not_calculated": "The lines of 1 further sort of atom in or beside the species.", "substrate": {"about": "Its own lines are of a hole in a supercell of 96 atoms of the bulk crystal, at the slab's calculated lattice. The scales' crystals have lattices of their own, so even a pure metal's line can differ a little from the one that sets its scale.", "binding_energy_eV": {"Ru 3d5/2": {"r²SCAN": 279.99, "RPBE": 280.0, "PBEsol": 279.99}}, "clean_face's_work_function_eV": {"r²SCAN": 5.05, "RPBE": 4.87, "PBEsol": 5.17}, "work_function_with_the_species_in_r²SCAN_eV": 3.48}, "lines": [{"line": "Mo 3d5/2", "atom": "Mo1", "which_is": "Mo in Mo(NtBu)2(NMe2)2, bonded to 4 N, and to Ru of the surface", "atoms_like_it_with_itself": 1, "bond_lengths_ang": {"N": [1.91, 2.0, 2.1, 2.43], "surface Ru": [2.32]}, "height_over_the_clean_face's_outermost_heavy_atom_ang": 2.1, "binding_energy_eV": {"r²SCAN": 228.8, "RPBE": 228.69, "PBEsol": 228.67}, "shifts": [{"from": "free Mo(NtBu)2(NMe2)2's Mo bonded to 4 N", "eV": {"r²SCAN": -1.32, "RPBE": -1.31, "PBEsol": -0.99}, "initial-state_part_in_r²SCAN_eV": 1.49, "final-state_part_in_r²SCAN_eV": -2.81}], "in_r²SCAN": {"bader_charge_without_and_with_the_hole_e": [1.69, 1.26], "species'_gain_of_bader_electrons_with_the_hole": 1.13, "correction_for_the_hole's_images_already_included_eV": 0.0}}, {"line": "N 1s", "atom": "N2", "which_is": "N in Mo(NtBu)2(NMe2)2, bonded to C and Mo, and to 2 Ru of the surface", "atoms_like_it_with_itself": 1, "bond_lengths_ang": {"C": [1.5], "Mo": [2.1], "surface Ru": [2.13, 2.21]}, "height_over_the_clean_face's_outermost_heavy_atom_ang": 1.9, "binding_energy_eV": {"r²SCAN": 397.05, "RPBE": 397.16, "PBEsol": 397.38}, "shifts": [{"from": "free Mo(NtBu)2(NMe2)2's N bonded to C and Mo", "eV": {"r²SCAN": 0.02, "RPBE": 0.04, "PBEsol": 0.28}, "initial-state_part_in_r²SCAN_eV": 2.33, "final-state_part_in_r²SCAN_eV": -2.31}], "in_r²SCAN": {"bader_charge_without_and_with_the_hole_e": [-1.11, -1.13], "species'_gain_of_bader_electrons_with_the_hole": 0.87, "correction_for_the_hole's_images_already_included_eV": 0.0}}, {"line": "C 1s", "atom": "C3", "which_is": "C in Mo(NtBu)2(NMe2)2, bonded to 3 H and C, and to Ru of the surface", "atoms_like_it_with_itself": 1, "bond_lengths_ang": {"H": [1.09, 1.09, 1.13], "C": [1.52], "surface Ru": [2.59]}, "height_over_the_clean_face's_outermost_heavy_atom_ang": 2.6, "binding_energy_eV": {"r²SCAN": 284.32, "RPBE": 284.32, "PBEsol": 284.3}, "shifts": [{"from": "free Mo(NtBu)2(NMe2)2's C bonded to 3 H and C", "eV": {"r²SCAN": -0.51, "RPBE": -0.65, "PBEsol": -0.44}, "initial-state_part_in_r²SCAN_eV": 1.98, "final-state_part_in_r²SCAN_eV": -2.49}], "in_r²SCAN": {"bader_charge_without_and_with_the_hole_e": [-0.08, -1.12], "species'_gain_of_bader_electrons_with_the_hole": 0.57, "correction_for_the_hole's_images_already_included_eV": -0.01}}, {"line": "N 1s", "atom": "N4", "which_is": "N in Mo(NtBu)2(NMe2)2, bonded to C and Mo, and to Ru of the surface", "atoms_like_it_with_itself": 1, "bond_lengths_ang": {"C": [1.47], "Mo": [1.91], "surface Ru": [2.02]}, "height_over_the_clean_face's_outermost_heavy_atom_ang": 2.1, "binding_energy_eV": {"r²SCAN": 397.0, "RPBE": 397.09, "PBEsol": 397.3}, "shifts": [{"from": "free Mo(NtBu)2(NMe2)2's N bonded to C and Mo", "eV": {"r²SCAN": -0.02, "RPBE": -0.03, "PBEsol": 0.19}, "initial-state_part_in_r²SCAN_eV": 2.34, "final-state_part_in_r²SCAN_eV": -2.36}], "in_r²SCAN": {"bader_charge_without_and_with_the_hole_e": [-1.09, -1.11], "species'_gain_of_bader_electrons_with_the_hole": 0.89, "correction_for_the_hole's_images_already_included_eV": 0.0}}, {"line": "N 1s", "atom": "N5", "which_is": "N in Mo(NtBu)2(NMe2)2, bonded to 2 C and Mo, and to Ru of the surface", "atoms_like_it_with_itself": 1, "bond_lengths_ang": {"C": [1.45, 1.46], "Mo": [2.43], "surface Ru": [2.12]}, "height_over_the_clean_face's_outermost_heavy_atom_ang": 2.2, "binding_energy_eV": {"r²SCAN": 397.88, "RPBE": 397.94, "PBEsol": 398.11}, "shifts": [{"from": "free Mo(NtBu)2(NMe2)2's N bonded to 2 C and Mo", "eV": {"r²SCAN": -0.14, "RPBE": -0.2, "PBEsol": 0.04}, "initial-state_part_in_r²SCAN_eV": 1.99, "final-state_part_in_r²SCAN_eV": -2.13}], "in_r²SCAN": {"bader_charge_without_and_with_the_hole_e": [-1.13, -1.15], "species'_gain_of_bader_electrons_with_the_hole": 0.71, "correction_for_the_hole's_images_already_included_eV": 0.0}}, {"line": "N 1s", "atom": "N6", "which_is": "N in Mo(NtBu)2(NMe2)2, bonded to 2 C and Mo", "atoms_like_it_with_itself": 1, "bond_lengths_ang": {"C": [1.45, 1.45], "Mo": [2.0]}, "height_over_the_clean_face's_outermost_heavy_atom_ang": 3.5, "binding_energy_eV": {"r²SCAN": 397.76, "RPBE": 397.79, "PBEsol": 397.95}, "shifts": [{"from": "free Mo(NtBu)2(NMe2)2's N bonded to 2 C and Mo", "eV": {"r²SCAN": -0.25, "RPBE": -0.34, "PBEsol": -0.12}, "initial-state_part_in_r²SCAN_eV": 1.75, "final-state_part_in_r²SCAN_eV": -2.0}], "in_r²SCAN": {"bader_charge_without_and_with_the_hole_e": [-1.2, -1.17], "species'_gain_of_bader_electrons_with_the_hole": 0.78, "correction_for_the_hole's_images_already_included_eV": -0.02}}, {"line": "C 1s", "atom": "C7", "which_is": "C in Mo(NtBu)2(NMe2)2, bonded to 3 H and N", "atoms_like_it_with_itself": 4, "bond_lengths_ang": {"H": [1.1, 1.1, 1.1], "N": [1.45]}, "height_over_the_clean_face's_outermost_heavy_atom_ang": 3.3, "binding_energy_eV": {"r²SCAN": 285.18, "RPBE": 285.15, "PBEsol": 285.1}, "shifts": [{"from": "free Mo(NtBu)2(NMe2)2's C bonded to 3 H and N", "eV": {"r²SCAN": -0.54, "RPBE": -0.66, "PBEsol": -0.46}, "initial-state_part_in_r²SCAN_eV": 1.59, "final-state_part_in_r²SCAN_eV": -2.13}], "in_r²SCAN": {"bader_charge_without_and_with_the_hole_e": [0.35, -0.76], "species'_gain_of_bader_electrons_with_the_hole": 0.62, "range_of_the_like_atoms'_initial-state_shifts_from_this_one_eV": [-0.13, 0.28], "correction_for_the_hole's_images_already_included_eV": -0.02}}, {"line": "C 1s", "atom": "C8", "which_is": "C in Mo(NtBu)2(NMe2)2, bonded to N and 3 C", "atoms_like_it_with_itself": 1, "bond_lengths_ang": {"N": [1.5], "C": [1.52, 1.53, 1.53]}, "height_over_the_clean_face's_outermost_heavy_atom_ang": 3.0, "binding_energy_eV": {"r²SCAN": 285.62, "RPBE": 285.62, "PBEsol": 285.69}, "shifts": [{"from": "free Mo(NtBu)2(NMe2)2's C bonded to N and 3 C", "eV": {"r²SCAN": -0.33, "RPBE": -0.44, "PBEsol": -0.24}, "initial-state_part_in_r²SCAN_eV": 1.54, "final-state_part_in_r²SCAN_eV": -1.87}], "in_r²SCAN": {"bader_charge_without_and_with_the_hole_e": [0.38, -0.69], "species'_gain_of_bader_electrons_with_the_hole": 0.67, "correction_for_the_hole's_images_already_included_eV": -0.02}}, {"line": "C 1s", "atom": "C9", "which_is": "C in Mo(NtBu)2(NMe2)2, bonded to N and 3 C", "atoms_like_it_with_itself": 1, "bond_lengths_ang": {"N": [1.47], "C": [1.53, 1.53, 1.53]}, "height_over_the_clean_face's_outermost_heavy_atom_ang": 3.1, "binding_energy_eV": {"r²SCAN": 286.01, "RPBE": 285.99, "PBEsol": 286.06}, "shifts": [{"from": "free Mo(NtBu)2(NMe2)2's C bonded to N and 3 C", "eV": {"r²SCAN": 0.07, "RPBE": -0.06, "PBEsol": 0.12}, "initial-state_part_in_r²SCAN_eV": 1.92, "final-state_part_in_r²SCAN_eV": -1.85}], "in_r²SCAN": {"bader_charge_without_and_with_the_hole_e": [0.43, -0.66], "species'_gain_of_bader_electrons_with_the_hole": 0.68, "correction_for_the_hole's_images_already_included_eV": -0.02}}, {"line": "Ru 3d5/2", "atom": "Ru10", "which_is": "surface Ru bonded to H and 9 Ru, and to C of the species", "atoms_like_it_with_itself": 1, "bond_lengths_ang": {"H": [1.93], "Ru": "2.57 to 2.75", "species C": [2.59]}, "height_over_the_clean_face's_outermost_heavy_atom_ang": 0.0, "binding_energy_eV": {"r²SCAN": 279.66, "RPBE": 279.67, "PBEsol": 279.7}, "shifts": [{"from": "the substrate's own line", "eV": {"r²SCAN": -0.34, "RPBE": -0.32, "PBEsol": -0.29}, "initial-state_part_in_r²SCAN_eV": -0.3, "final-state_part_in_r²SCAN_eV": -0.04}], "in_r²SCAN": {"bader_charge_without_and_with_the_hole_e": [0.04, -0.24], "correction_for_the_hole's_images_already_included_eV": 0.0}}, {"line": "Ru 3d5/2", "atom": "Ru11", "which_is": "surface Ru bonded to H and 9 Ru", "atoms_like_it_with_itself": 1, "bond_lengths_ang": {"H": [2.05], "Ru": "2.57 to 2.75"}, "height_over_the_clean_face's_outermost_heavy_atom_ang": 0.0, "binding_energy_eV": {"r²SCAN": 279.64, "RPBE": 279.65, "PBEsol": 279.67}, "shifts": [{"from": "the substrate's own line", "eV": {"r²SCAN": -0.35, "RPBE": -0.35, "PBEsol": -0.32}, "initial-state_part_in_r²SCAN_eV": -0.29, "final-state_part_in_r²SCAN_eV": -0.06}], "in_r²SCAN": {"bader_charge_without_and_with_the_hole_e": [-0.01, -0.29], "correction_for_the_hole's_images_already_included_eV": 0.0}}, {"line": "Ru 3d5/2", "atom": "Ru12", "which_is": "surface Ru bonded to 9 Ru, and to N of the species", "atoms_like_it_with_itself": 4, "bond_lengths_ang": {"Ru": "2.57 to 2.80", "species N": [2.21]}, "height_over_the_clean_face's_outermost_heavy_atom_ang": 0.1, "binding_energy_eV": {"r²SCAN": 279.74, "RPBE": 279.76, "PBEsol": 279.78}, "shifts": [{"from": "the substrate's own line", "eV": {"r²SCAN": -0.25, "RPBE": -0.24, "PBEsol": -0.21}, "initial-state_part_in_r²SCAN_eV": -0.16, "final-state_part_in_r²SCAN_eV": -0.09}], "in_r²SCAN": {"bader_charge_without_and_with_the_hole_e": [0.14, -0.15], "range_of_the_like_atoms'_initial-state_shifts_from_this_one_eV": [-0.02, 0.08], "correction_for_the_hole's_images_already_included_eV": 0.0}}, {"line": "Ru 3d5/2", "atom": "Ru13", "which_is": "surface Ru bonded to 9 Ru, and to Mo of the species", "atoms_like_it_with_itself": 1, "bond_lengths_ang": {"Ru": "2.55 to 2.82", "species Mo": [2.32]}, "height_over_the_clean_face's_outermost_heavy_atom_ang": -0.1, "binding_energy_eV": {"r²SCAN": 279.8, "RPBE": 279.8, "PBEsol": 279.79}, "shifts": [{"from": "the substrate's own line", "eV": {"r²SCAN": -0.2, "RPBE": -0.19, "PBEsol": -0.2}, "initial-state_part_in_r²SCAN_eV": -0.28, "final-state_part_in_r²SCAN_eV": 0.08}], "in_r²SCAN": {"bader_charge_without_and_with_the_hole_e": [-0.16, -0.45], "correction_for_the_hole's_images_already_included_eV": 0.0}}], "agreement_of_the_functionals": {"shifts_whose_sign_they_agree_on": 9, "shifts_whose_sign_they_disagree_on": 0, "other_shifts_within_0.1_eV_of_zero_in_one_or_more": 4, "their_mean_span": "0.17 eV, or 50% of the shifts' mean size"}, "clean_face's_top_atoms'_binding_energies_in_r²SCAN_eV": ["Ru bonded to 9 Ru, 0.0 Å deep: 279.65", "Ru bonded to 12 Ru, 2.0 Å deep: 280.16"], "structure": {"about": "In Å, with z along the outward normal. The atoms with lines are numbered, and the rest of the species and the slab's nearest atoms follow.", "cell_ang": [[13.485, 0.0, 0.0], [-6.743, 11.678, 0.0], [0.0, 0.0, 22.0]], "atoms": ["Mo1 0.00 0.00 0.00", "N2 -2.04 -0.43 -0.25", "C3 -4.05 -1.73 0.46", "N4 0.90 -1.68 -0.01", "N5 2.26 0.89 0.04", "N6 -0.34 1.40 1.38", "C7 -1.05 2.65 1.18", "C8 -3.02 -0.69 0.86", "C9 1.10 -2.77 0.97", "Ru10 -4.26 -1.64 -2.12", "Ru11 2.56 -3.97 -2.12", "Ru12 -2.79 0.69 -2.00", "Ru13 -0.16 0.79 -2.18", "C -2.33 -1.21 2.12", "C -3.76 0.60 1.23", "H -1.59 -0.50 2.48", "H -1.85 -2.17 1.95", "H -3.07 -1.35 2.91", "H -4.26 1.03 0.36", "H -4.52 0.38 1.99", "H -3.07 1.34 1.63", "H -4.73 -1.97 1.28", "H -3.59 -2.67 0.14", "H -4.79 -1.30 -0.29", "C 2.43 -3.50 0.78", "C -0.03 -3.79 0.80", "C 1.09 -2.20 2.39", "H 2.39 -4.19 -0.09", "H 3.28 -2.84 0.69", "H 2.60 -4.18 1.62", "H -0.05 -4.51 1.63", "H -1.00 -3.33 0.70", "H 0.16 -4.43 -0.09", "H 1.95 -1.54 2.54", "H 1.16 -3.01 3.12", "H 0.18 -1.64 2.60", "C 3.30 0.20 0.80", "C 2.32 2.29 0.43", "H 3.12 0.29 1.88", "H 3.32 -0.85 0.52", "H 4.29 0.63 0.59", "H 2.21 2.42 1.51", "H 1.49 2.88 -0.02", "H 3.29 2.76 0.15", "C 0.20 1.33 2.72", "H -1.68 2.61 0.28", "H -0.36 3.49 1.07", "H -1.71 2.87 2.03", "H 0.90 0.50 2.82", "H -0.60 1.19 3.47", "H 0.72 2.25 2.99", "Ru 1.20 -1.68 -2.01", "Ru -0.19 -3.98 -2.11", "Ru 2.54 0.74 -2.06", "Ru -1.60 -1.59 -1.99", "Ru 1.18 3.09 -2.14", "Ru 3.90 3.07 -2.13", "Ru -1.54 3.07 -2.12", "Ru 1.21 1.50 -4.21", "Ru 2.53 -5.51 -4.17", "Ru 3.88 -3.17 -4.17", "Ru -4.21 -3.18 -4.17", "Ru -5.57 -0.83 -4.17", "Ru -1.55 1.51 -4.22", "Ru -0.17 -0.85 -4.18", "Ru 1.18 -3.17 -4.16", "Ru -2.85 -0.83 -4.15", "Ru 3.89 -6.30 -2.12", "Ru 5.25 -3.96 -2.13", "Ru -5.58 -3.98 -2.13", "Ru -6.95 -1.62 -2.13", "Ru 3.90 -1.62 -2.14", "Ru -4.21 1.49 -4.17", "Ru 1.19 -6.33 -2.13", "Ru -2.86 -3.98 -2.14"]}, "run_times": ["the ground state of a slab in VASP, in PBEsol and then RPBE and then r²SCAN (147 atoms): 3,465 s on 16 vCPUs (AMD EPYC).", "a core hole of a slab in VASP, in PBEsol and then RPBE and then r²SCAN, 13 runs (147 atoms): 3,551 to 8,841 s each on 16 vCPUs (AMD EPYC, Intel Xeon)."]}